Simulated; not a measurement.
{"formula": "K4GaBr7", "space_group": "C2", "property": "relaxed structure and formation energy", "method": {"name": "r²SCAN+rVV10", "program": "dft"}, "notes": ["The hull is built from a list of measured and predicted phases of these elements, in the same method. Most of those were relaxed by a learned potential and then loosely by DFT, which in a few left the potential's cell as it was.", "A label such as K1 counts that element's sites, in the structure's order.", "The formation energy is relative to bcc K, α-Ga and solid Br₂.", "Our list of phases has no other structure of this formula, so none was compared.", "The gap of a halide in r²SCAN+rVV10 is typically 25 to 35% too narrow, by our tests."], "values": {"formation_energy_eV_per_atom": -1.586, "energy_above_hull_meV_per_atom": 79, "cohesive_energy_eV_per_atom": 3.01, "band_gap_eV": 3.19, "gap_is_direct": true, "least_direct_gap_eV": 3.19, "density_g_per_cm3": 3.11, "volume_Å3_per_atom": 34.99, "magnetic_order": "none", "dimensions_of_bonding": 3, "is_polar": true, "nearest_neighbours_Å": {"Ga–Br": 2.32, "K–Br": 3.14}, "neighbours": {"K1 and K2": "6 Br at 3.14 to 3.48 Å [more Br from 4.15 Å]", "Ga": "5 Br (1 at 2.32, 2 at 2.33 and 2 at 2.81 Å) [GaBr₃ trigonal plane]", "Br1 and Br4": "1 Ga at 2.32 to 2.33 Å and 2 K at 3.26 to 3.48 Å", "Br2": "1 Ga at 2.81 Å and 4 K at 3.28 to 3.38 Å", "Br3": "5 K at 3.14 to 3.31 Å"}, "lowest_mixture_of_other_formulas": [{"formula": "KBr", "space_group": "Fm-3m", "share_of_atoms": 0.5, "formation_energy_eV_per_atom": -1.979, "structure_is_from": "the Materials Project"}, {"formula": "KGaBr4", "space_group": "R3c", "share_of_atoms": 0.5, "formation_energy_eV_per_atom": -1.351, "structure_is_from": "the Materials Project"}], "energy_above_that_mixture_meV_per_atom": 79}, "structure": {"cell": {"a": 14.254, "b": 6.56, "c": 9.858, "beta": 114.35}, "sites": [["K", "4c", 0.1094, 0, 0.7836], ["K", "4c", 0.1426, 0.4882, 0.4888], ["Ga", "2a", 0, 0.5, 0], ["Br", "2a", 0, 0.8535, 0], ["Br", "4c", 0.0855, 0.4977, 0.7892], ["Br", "4c", 0.1269, 0.9851, 0.4705], ["Br", "4c", 0.1463, 0.329, 0.1621]], "relaxed_in": "r²SCAN+rVV10", "before_relaxation": {"source": "a guess, made by putting other elements into a known structure and scaling its cell", "space_group": "C2", "cell": {"a": 14.797, "b": 6.898, "c": 10.273, "beta": 116.09}, "sites": [["K", "4c", 0.1115, 0, 0.7976], ["K", "4c", 0.1501, 0.4943, 0.4965], ["Ga", "2a", 0, 0.488, 0], ["Br", "2a", 0, 0.8351, 0], ["Br", "4c", 0.0764, 0.494, 0.8099], ["Br", "4c", 0.1232, 0.993, 0.4822], ["Br", "4c", 0.1458, 0.3123, 0.1645]]}}, "notes_on_the_results": {"notes": ["DFT reaches this structure both by itself and after a learned potential has taken the relaxation's first steps. No distortion of lower symmetry was looked for, except any that an order of spins or orbitals brings, so the crystal may be unstable against one.", "No moments survive from a start with parallel spins.", "The band gap is direct, at Γ. The valence bands are as high at the zone-boundary point k = (0, 0, 0.5), to within 0.01 eV. Here k is in the reciprocal axes of the conventional cell."], "on_the_method": {"known_error": "On compounds with a large volume per atom in our tests, it missed measured formation enthalpies by 0.06 eV per atom and volumes by 1.7% on average. Its competing phases and elements may have used any of our builds. Put on one zero, their energies agreed within 0.13 meV per atom in nine of ten, but about one magnetic run in fifty ended in another state."}}, "run_times": {"relaxation_and_ground_state": ["The learned potential PET-MAD, first guess at the structure, which DFT may not use (12 atoms): 10 s on 4 vCPUs (AMD EPYC).", "r²SCAN+rVV10 single point, 2 runs (12 atoms, 30 k-points, spin-polarised): 29 s each on 4 vCPUs (Intel Xeon).", "r²SCAN+rVV10 single point (12 atoms, 100 k-points): 13 s on 16 vCPUs (Intel Xeon).", "r²SCAN+rVV10 relaxation, 2 runs (12 atoms): 11 s (15 k-points, 6 steps) and 19 s (30 k-points, 8 steps) on 16 vCPUs (Intel Xeon).", "r²SCAN+rVV10 single point with band energies, 2 runs (12 atoms, 30 k-points): 13 s (bands at 28 k-points) and 16 s (bands at 64 k-points) on 16 vCPUs (Intel Xeon).", "r²SCAN+rVV10 single point with band energies (12 atoms, 30 k-points, bands at 17 k-points): 27 s on 4 vCPUs (Intel Xeon).", "Together these used 26 vCPU-minutes."]}}